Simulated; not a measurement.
{"step": "Si–Si + HF → Si–F + H–Si", "site": "one of the stack's own Si–Si bonds", "place": "1.9 Å into the Si from interface 1, Si(001) under SiO₂", "stack": "SiO₂ on Si(001) (model 2)", "series": ["the reactions of one bond (at Si5–Si120, one of the stack's own Si–Si bonds) in a stack of SiO₂ on Si(001) (model 2), by the reagent"], "model": "The clean cell has 257 atoms and is 12.2 × 12.2 Å in the plane. It repeats 18 Å of Si and 12 Å of amorphous SiO₂, with no vacuum. In the plane the Si has r²SCAN's lattice constant (a = 5.444 Å). The film is one small, fully bonded network of about 2.2 g/cm³, which stands in for the glass. The channel's atoms with one, two and three bonds to O number 5, 4 and 3 at interface 1, and 3, 4 and 5 at interface 2. The cell is one of 48 networks that were annealed by switching bonds under a model of springs, with six H atoms on chosen sorts of site. The learned potential PET-MAD relaxed the lowest, and r²SCAN chose among eight for a low energy, a clean gap, a small field in the channel and a usual density. The cell was aged until 47 anneals and pushes with PET-MAD proposed nothing that r²SCAN put 0.01 eV lower. r²SCAN then relaxed its atoms and its period. A real interface has many local structures, and this is only one.", "method": "Plane-wave PAW DFT in our DFT code, with waves that fade out about a cutoff of 510 eV and end at 561, the one k-point (¼, ¼, ¼) and 0.01 eV of Gaussian smearing. A model of springs sketched routes for this step, with its possible partners and the sides from which they meet. A learned potential followed those, and proposed 3 routes. The meta-GGA r²SCAN took a single point at each one's top, and relaxed the ends of each, with all atoms free in a fixed lattice. It ran a climbing-image nudged elastic band of five inner images on 3 of them, and the one with about the lowest top is given, with a preference for the named bonds and for low ends. The screened hybrid HSE06 then relaxed that route's ends and band again. The values in the double range-separated hybrid HISS are single points on HSE06's structures. The values in r²SCAN+rVV10 and the GGA RPBE are single points on r²SCAN's structures. The periodic images of each stage's fitted dipole are removed by this study's own model of layered dielectrics. Every functional's start, top and end were solved with a search for lower electronic states. This is one step at one site of one model, and another mechanism can be lower. The energies have no vibrations, tunnelling or temperature.", "known_errors": "Against 10 measured activation energies of H₂'s reaction with dangling bonds and of the H's loss, with zero-point terms, HSE06 was 0.35 eV off on average (16% of their size). That missed our marks, but beat predicting no change between like cases. The others' mean misses were: HISS 0.36 eV (17%), r²SCAN 0.39 eV (18%). At the Si and Ge of a channel, its barriers counted from H₂ in the gas were on average 0.33 eV too low (21%), and its energies to free an H atom 0.48 eV too high (18%). Some of the measured barriers count from H₂ dissolved in the oxide, which could move that first error by 0.1 eV (6%) either way. Those are all in Si, SiGe, SiC or SiO₂, and no other material's, passivant's or step's energy was checked. In 162 cases drawn at random, a wider search from another seed found a top over 0.1 eV lower in r²SCAN for 11, by up to 1.05 eV (65% of its barrier). In 124 cases, VASP's r²SCAN barrier on the same structures differed by 0.01 eV on average (0.9%).", "notes": ["In HSE06 and r²SCAN the program warned that an end may lie above its minimum, which would make the barrier from it too low.", "In HSE06 the path dips at least 0.10 eV under its start on that side of the top, so the barrier from that dip is higher.", "In r²SCAN another route's start, with the reactants placed otherwise, lies 0.14 eV under this one's, so the barrier from there is that much higher."], "conventions": "The reaction energy is the end's less the start's. Each is this route's own local minimum, with the reactants or the products side by side, and their lowest form can lie well under it. Atoms keep their numbers in the clean stack, but for added ones and the site's own H, which follow those, and z runs across the layers. Each near atom is given in one periodic image, so a bond may cross the cell's edge. An IAO charge is an atom's charge in our DFT code's intrinsic atomic orbitals.", "bonds_in_HSE06": {"broken": ["Si5–Si120", "F258–H259"], "formed": ["Si5–H259", "Si120–F258"]}, "barrier_eV": {"HSE06": 1.62, "HISS": 1.75, "r²SCAN": 1.5, "r²SCAN+rVV10": 1.52, "RPBE": 1.42}, "reverse_barrier_eV": {"HSE06": 2.47, "HISS": 2.75, "r²SCAN": 2.38, "r²SCAN+rVV10": 2.35, "RPBE": 2.02}, "reaction_energy_eV": {"HSE06": -0.85, "HISS": -1.0, "r²SCAN": -0.87, "r²SCAN+rVV10": -0.83, "RPBE": -0.6}, "eV over the neutral site alone and HF in the gas": {"start": {"HSE06": 0.11, "HISS": 0.07, "r²SCAN": -0.11, "r²SCAN+rVV10": -0.28, "RPBE": 0.45}, "top": {"HSE06": 1.73, "HISS": 1.81, "r²SCAN": 1.39, "r²SCAN+rVV10": 1.24, "RPBE": 1.87}, "end": {"HSE06": -0.74, "HISS": -0.94, "r²SCAN": -0.99, "r²SCAN+rVV10": -1.11, "RPBE": -0.15}}, "agreement_of_the_functionals": {"spread_of_the_barrier": "0.33 eV, or 20% of HSE06's barrier", "all_give_the_reaction_energy_one_sign": true}, "paths": {"HSE06": {"distance_along_it_angstrom": [0.0, 1.36, 3.49, 5.19, 7.29, 8.7, 9.96], "uncorrected_energy_eV": [0.0, 0.01, 0.0, -0.1, 1.62, -0.43, -0.85], "lengths_angstrom": {"Si5–Si120": [2.43, 2.44, 2.43, 2.45, 2.82, 3.24, 3.19], "Si5–H259": [4.93, 4.03, 3.31, 3.04, 1.75, 1.49, 1.5], "Si120–F258": [3.91, 3.76, 2.96, 2.93, 2.1, 1.64, 1.62], "F258–H259": [0.94, 0.94, 0.94, 0.94, 1.22, 2.14, 2.26]}}, "r²SCAN": {"distance_along_it_angstrom": [0.0, 1.76, 3.5, 4.66, 6.43, 7.86, 9.12], "uncorrected_energy_eV": [0.0, 0.08, 0.04, 0.06, 1.5, -0.51, -0.88], "lengths_angstrom": {"Si5–Si120": [2.44, 2.44, 2.43, 2.47, 2.82, 3.21, 3.18], "Si5–H259": [4.96, 3.87, 3.3, 2.86, 1.75, 1.5, 1.5], "Si120–F258": [3.95, 3.55, 2.92, 2.91, 2.2, 1.64, 1.62], "F258–H259": [0.95, 0.95, 0.94, 0.94, 1.27, 2.16, 2.25]}}}, "hydrogen's_vibrations_in_r²SCAN": {"moving_atoms_with_all_others_held": ["H259"], "harmonic_modes_per_cm": {"start": [619, 729, 3438], "top": ["985i", 755, 1646], "end": [693, 1045, 2026]}, "zero_point_energy_to_add_eV": {"barrier": {"H": -0.148, "D": -0.105}, "reverse_barrier": {"H": -0.084, "D": -0.06}, "reaction_energy": {"H": -0.063, "D": -0.045}}}, "rates": {"about": "Estimates as (kT/h) exp(−barrier/kT), with any zero-point term above, and with no entropy or tunnelling. They are for atoms that already lie as at that end, so the supply of a reactant isn't in them. A barrier under 0.15 eV has none, nor has a path with no top between its ends, or an end that is held or that lies over a dip. The isotope ratio is from the harmonic partition functions of the modes above. An error of 0.1 eV is a factor of 18 at 125 °C, and of 6 at 400 °C.", "forward at 125 °C": {"log10_per_second": {"r²SCAN": -4.2, "r²SCAN+rVV10": -4.4, "RPBE": -3.2}, "spread_in_decades": 1.2, "rate_over_that_with_D_for_every_moving_H": 3.9}, "forward at 400 °C": {"log10_per_second": {"r²SCAN": 3.0, "r²SCAN+rVV10": 2.9, "RPBE": 3.6}, "spread_in_decades": 0.7, "rate_over_that_with_D_for_every_moving_H": 2.4}, "reverse at 125 °C": {"log10_per_second": {"HSE06": -17.3, "HISS": -20.8, "r²SCAN": -16.1, "r²SCAN+rVV10": -15.8, "RPBE": -11.6}, "spread_in_decades": 9.2, "rate_over_that_with_D_for_every_moving_H": 2.2}, "reverse at 400 °C": {"log10_per_second": {"HSE06": -4.7, "HISS": -6.8, "r²SCAN": -4.0, "r²SCAN+rVV10": -3.8, "RPBE": -1.3}, "spread_in_decades": 5.5, "rate_over_that_with_D_for_every_moving_H": 1.7}}, "electrons_in_HSE06": {"gap of Si, eV": 1.13, "start": {"iao_charges": {"F258": -0.5, "H259": 0.45, "Si5": 1.03, "Si120": 0.48}}, "top": {"iao_charges": {"F258": -0.55, "H259": 0.18, "Si5": 1.04, "Si120": 0.75}}, "end": {"iao_charges": {"F258": -0.54, "H259": -0.21, "Si5": 1.22, "Si120": 1.06}}}, "ends_in_HSE06": {"start": [{"atom": "F258", "bonds_angstrom": {"H259": 0.94}}, {"atom": "H259", "bonds_angstrom": {"F258": 0.94}}, {"atom": "Si5", "bonds_angstrom": {"O226": 1.616, "O238": 1.632, "Si111": 2.422, "Si120": 2.435}, "bond_angles_degrees": [102.1, 102.4, 106.9, 113.8, 114.6, 115.5]}, {"atom": "Si120", "bonds_angstrom": {"O256": 1.686, "Si109": 2.358, "Si107": 2.36, "Si5": 2.435}, "bond_angles_degrees": [92.4, 104.4, 107.3, 110.7, 113.1, 128.7]}], "end": [{"atom": "F258", "bonds_angstrom": {"Si120": 1.615}}, {"atom": "H259", "bonds_angstrom": {"Si5": 1.499}}, {"atom": "Si5", "bonds_angstrom": {"H259": 1.499, "O226": 1.601, "O238": 1.623, "Si111": 2.283}, "bond_angles_degrees": [94.4, 108.6, 111.4, 111.8, 114.1, 115.9]}, {"atom": "Si120", "bonds_angstrom": {"F258": 1.615, "O256": 1.641, "Si109": 2.361, "Si107": 2.427}, "bond_angles_degrees": [94.2, 103.2, 104.9, 108.1, 117.7, 129.2]}]}, "near_atoms_in_HSE06_angstrom": {"start": {"H259": [-3.13, -0.75, 1.46], "F258": [-2.93, -1.55, 1.01], "Si120": [-0.79, 0.64, -1.42], "Si5": [1.27, 0.79, -0.14], "O238": [1.9, -0.64, 0.31], "O226": [1.1, 1.54, 1.29], "O256": [-2.34, 0.26, -0.89], "O215": [-1.37, 1.41, 2.27], "Si109": [0.07, -1.08, -2.79], "Si153": [0.07, 2.16, 2.33], "Si119": [0.76, -2.91, -1.48], "Si128": [2.57, -2.02, -0.32], "Si107": [-1.05, 2.69, -2.57], "O183": [-0.89, -3.26, 1.48], "Si111": [3.14, 1.85, -1.27], "Si133": [-2.92, 1.91, 2.13], "Si115": [-3.84, -0.29, -1.45], "O234": [-3.85, 0.54, 2.26], "Si91": [1.93, -0.43, -4.11], "O247": [-1.92, -2.02, 3.75], "Si161": [-1.25, -3.33, 3.06], "Si102": [3.78, 0.23, -2.86], "Si98": [-1.7, -1.68, -4.15], "Si100": [0.8, 3.24, -3.93], "Si101": [2.59, 3.85, -2.48], "Si96": [-2.84, 2.1, -4.03], "Si9": [-4.8, -0.16, 3.43], "O255": [-5.1, -3.29, 0.89], "O179": [-5.35, -1.56, 2.86], "Si122": [-6.0, -2.1, 1.48]}, "top, those over 0.1 Å from the start": {"H259": [0.0, 0.0, 0.0], "F258": [-0.79, -0.91, 0.2], "Si120": [-0.93, 0.49, -1.37], "Si5": [1.54, 0.84, -0.06], "O238": [2.22, -0.56, 0.43], "O226": [1.28, 1.7, 1.28], "O256": [-2.54, 0.35, -0.99], "O215": [-1.27, 1.37, 2.09], "Si107": [-1.04, 2.63, -2.47], "O183": [-1.12, -3.33, 1.48], "Si111": [3.22, 1.9, -1.33], "Si133": [-2.83, 1.91, 2.08], "Si115": [-3.99, -0.29, -1.53], "O234": [-3.87, 0.65, 2.25], "O255": [-4.88, -3.15, 0.8]}, "end, those over 0.1 Å from the start": {"H259": [0.92, 0.86, -1.35], "F258": [-0.57, 0.01, 0.12], "Si120": [-1.1, 0.43, -1.34], "Si5": [1.82, 0.95, -0.15], "O238": [2.22, -0.51, 0.42], "O226": [1.14, 1.79, 1.03], "O256": [-2.67, 0.14, -0.99], "Si153": [0.14, 2.19, 2.21], "Si107": [-1.08, 2.6, -2.42], "O183": [-1.08, -3.15, 1.42], "Si111": [3.5, 2.0, -1.28], "Si115": [-4.11, -0.39, -1.6], "Si100": [0.77, 3.17, -3.83], "O255": [-4.86, -3.16, 0.82], "Si122": [-5.89, -2.09, 1.45]}}, "other_routes_in_r²SCAN": ["Its top lies 0.07 eV under the given one's, and in it Si5–F258 also forms, Si120–H259 also forms, Si120–F258 doesn't change as named and Si5–H259 doesn't change as named.", "Its top lies 0.02 eV over the given one's."], "run_times": ["r²SCAN relaxation in our DFT code (257 atoms): 65 s on 16 vCPUs (AMD EPYC).", "r²SCAN single point with a search for lower states in our DFT code, 4 runs (257 to 259 atoms): 113 to 235 s each on 16 vCPUs (AMD EPYC, AMD EPYC 9755, Intel Xeon).", "sketches of the reaction's routes from a model of springs: 4 s on 2 vCPUs (AMD EPYC).", "searches for saddles and their ends with a learned potential, and not DFT (259 atoms): 65 s on one shared H100.", "r²SCAN single point in our DFT code, 3 runs (259 atoms): 78 to 232 s each on 16 vCPUs (AMD EPYC 9755, Intel Xeon).", "r²SCAN relaxation of a reaction's end in our DFT code, 6 runs (259 atoms): 71 to 471 s each on 16 vCPUs (AMD EPYC 9755, Intel Xeon).", "r²SCAN elastic band in our DFT code, 3 runs (259 atoms): 635 to 1,545 s each on 16 vCPUs (AMD EPYC, Intel Xeon).", "HSE06 relaxation in our DFT code (257 atoms): 22 s on one H200.", "HSE06 single point with a search for lower states in our DFT code (257 atoms): 37 s on one H200.", "HSE06 relaxation of a reaction's end in our DFT code (259 atoms): 14 s on one H100.", "HSE06 relaxation of a reaction's end in our DFT code (259 atoms): 406 s on 16 vCPUs (AMD EPYC).", "HSE06 elastic band in our DFT code (259 atoms): 3,959 s on 32 vCPUs (Intel Xeon).", "HSE06 single point with a search for lower states in our DFT code, 3 runs (259 atoms): 504 to 741 s each on 32 vCPUs (AMD EPYC).", "HISS single point with a search for lower states in our DFT code, 3 runs (259 atoms): 627 to 694 s each on 32 vCPUs (AMD EPYC).", "HISS single point with a search for lower states in our DFT code (257 atoms): 46 s on one H200.", "RPBE single point with a search for lower states in our DFT code, 4 runs (257 to 259 atoms): 91 to 342 s each on 16 vCPUs (AMD EPYC, Intel Xeon).", "r²SCAN+rVV10 single point with a search for lower states in our DFT code, 4 runs (257 to 259 atoms): 138 to 383 s each on 16 vCPUs (AMD EPYC, Intel Xeon).", "r²SCAN displacements of hydrogen in our DFT code, 3 runs (259 atoms): 158 to 243 s each on 16 vCPUs (AMD EPYC, Intel Xeon)."]}